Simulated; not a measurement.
{"formula": "ZnP2", "space_group": "P2_1/c", "property": "self-trapping of a carrier as a small polaron", "of": {"carrier": "electron"}, "method": {"name": "r²SCAN supercell at one k-point, searched from several distortions in PBEsol, with the carrier's self-interaction avoided by taking its energy from an orbital of the distorted, neutral cell and its forces from a run with a twentieth of it", "program": "VASP 6.6.1, with our DFT code for the permittivities", "known_error": "In 34 cases in oxides and halides, of which only three were free holes, it agreed with measurement on whether a carrier traps itself."}, "notes": ["A starting distortion around a single atom was calculated for Zn, and for no other element.", "Only a few of the crystal's bonds and sites were distorted, so a trap elsewhere isn't ruled out."], "caution": "Some of these results are doubtful; see the notes after them.", "values": {"trapping_energy_eV": 0.0}, "structure": {"cell": {"a": 8.811, "b": 7.264, "c": 7.533, "beta": 102.34}, "sites": [["Zn", "4e", 0.082, 0.2471, 0.3945], ["Zn", "4e", 0.3923, 0.5962, 0.2243], ["P", "4e", 0.0766, 0.744, 0.8948], ["P", "4e", 0.2351, 0.5191, 0.44], ["P", "4e", 0.242, 0.5157, 0.9282], ["P", "4e", 0.3756, 0.573, 0.7165]], "relaxed_in": "r²SCAN", "starting_structure": "a calculated one from the Materials Project"}, "ground_state": {"method": "r²SCAN", "program": "our DFT code", "energy_above_hull_meV_per_atom": 0, "magnetic_order": "none"}, "notes_on_the_results": {"notes": ["The supercell has 48 atoms, and its images lie 10.3 Å apart. In that cell, at one mean-value k-point, away from Γ, VASP relaxed three starting distortions with PBEsol, in which none bound the electron, and then the likeliest of them with r²SCAN. In r²SCAN, at that k-point, the undistorted cell's lowest empty orbital is 73% on P and 27% on Zn, counting only what lies within spheres about the atoms, which would miss much of it if it is s-like.", "No self-trapped electron was found. From the likeliest starting structure it spread too far to count as localised in both functionals, even when the forces that it exerts on the atoms were artificially increased. So the trapping energy is given as 0. A large polaron, wider than the cell, isn't ruled out.", "Another form of this crystal is 1 meV per atom lower, so this one may be unstable to a distortion that this supercell can't hold.", "The remaining notes are on the crystal's structure and ground state.", "At its size, the gap in r²SCAN is typically 20 to 40% too narrow, by our tests, and can be under half the real one."]}, "run_times": {"this_property": ["Our DFT code, r²SCAN single point (24 atoms, 24 k-points): 12 s on 4 vCPUs (AMD EPYC).", "Our DFT code, r²SCAN DFPT Γ-point phonons, permittivity and Born charges with their ground state (24 atoms, 54 k-points, 250-point k-mesh for the density and further k-points of its own for the field's response): 8.6 min on 16 vCPUs (AMD EPYC)."]}}